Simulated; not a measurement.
{"material": "monolayer h-BN on AuAl₂(111)", "family": "monolayer boron nitride on conductors", "design": {"channel": "h-BN", "contact": "AuAl2", "face": null}, "system": "monolayer h-BN on AuAl₂(111)", "channel": "h-BN", "contact": "AuAl₂", "contact_structure": "fluorite", "contact_face": "(111)", "method": "One unstrained sheet on a slab of the contact, relaxed in r²SCAN+rVV10 by our DFT code, with 0.1 eV of Gaussian smearing, from a structure that the learned potential PET-MAD had chosen and relaxed. The free sheet's HSE06 band edges, with spin–orbit shifts from r²SCAN in VASP, are placed by the electrostatic potential at the sheet's innermost atoms. The values are the cells' weighted mean.", "check_against_measurements": {"summary": "Against published spectra on nine clean conductors (graphite, and faces of Cu, Ni, Pt, Ir, Rh and Ru, such as those of Fernandez et al.), the hole barriers were all too low, by 0.49 eV on average. The change from one contact to another was 0.40 eV off (root mean square), against 0.93 for predicting no change, or 0.39 against 0.52 without Ni. Rh counts at the upper of its two bands, and Ru at an upper band that was read by eye from a figure of Brugger et al. (2008). With the value that they state, the change is 1.14 eV off, against 1.44. A tenth measured contact gave no result. The other properties, the metallic compounds and the layered conductors but graphite weren't compared. These figures are from single relaxations, with no second start close to the contact.", "properties": {"hole barrier": {"bar": "missed, with an error in a change of 1.14 eV if Ru counts at its source's own value, against a bar of 0.40 and 1.44 for predicting no change, though the least resolved change rests on the 0.40 eV that its upper band gives", "least_change_taken_as_resolved": "0.4 eV"}}}, "known_limit": "A grown sheet's large moiré, with its tightly and loosely bound regions, isn't represented. Free h-BN's calculated conduction edge lies at Γ and near the vacuum level, so it is probably a diffuse state outside the sheet, which a contact would move. It was shifted rigidly all the same. The barrier to the sheet's own band at K is about 0.5 eV higher.", "limits": "This is an ideal, clean and static contact to an undoped sheet, unlike a metal that is evaporated straight onto one. The free sheet's edges are moved rigidly, which leaves out the contact's screening of the gap and the mixing of their states. Barriers read from transistors can be far lower. Only pure Fe, Co and Ni have spin, and no charge density wave is looked for, though a contact's free top layer can relax into one. The sheet can shift one thin slab's work function by up to about 0.3 eV.", "definitions": "The electron barrier is the sheet's conduction edge less the Fermi level, and the hole barrier the Fermi level less its valence edge. The spacing is between the two facing planes of atoms. The work of separation parts the two without letting either relax.", "free_sheet": {"structure": "honeycomb", "lattice_A": [2.499, 2.499], "ionisation_energy_eV": 6.576, "electron_affinity_eV": 0.955}, "values": {"electron_barrier_eV": 2.391, "hole_barrier_eV": 3.229, "work_function_of_slab_underside_eV": 4.343, "vacuum_level_change_on_adding_sheet_eV": -0.882, "rigid_work_of_separation_J_per_m2": 0.337, "spacing_between_outer_planes_A": 3.19}, "cells": [{"contact_thickness": "9 planes", "contact_strains": [0.0211, 0.0211], "area_A2": 16.23, "weight": 0.5, "values": {"electron_barrier_eV": 2.27, "hole_barrier_eV": 3.35, "work_function_of_slab_underside_eV": 4.209, "vacuum_level_change_on_adding_sheet_eV": -0.871, "rigid_work_of_separation_J_per_m2": 0.341, "spacing_between_outer_planes_A": 3.177}, "largest_force_eV_per_A": 0.006, "structure_from_learned_potential": {"cell_A": [[0.0, 4.329, 0.0], [-3.749, -2.165, 0.0], [0.0, 0.0, 24.834]], "symbols": ["B", "N", "B", "N", "B", "N", "Al", "Au", "Al", "Al", "Au", "Al", "Al", "Au", "Al"], "positions_A": [[-3.76, 0.707, 17.756], [-3.761, 2.158, 17.632], [-1.27, 0.718, 17.755], [-1.262, 2.158, 17.776], [-2.506, 2.885, 17.755], [-2.512, 4.323, 17.834], [-0.007, -0.007, 14.941], [-2.506, -0.01, 14.416], [-1.258, 2.158, 13.586], [-2.499, 0.0, 11.782], [-1.25, 2.165, 11.002], [0.0, 0.0, 10.154], [-1.25, 2.165, 8.406], [0.0, 0.0, 7.543], [-2.499, 0.0, 7.0]]}, "structure_after_dft": {"cell_A": [[0.0, 4.329, 0.0], [-3.749, -2.165, 0.0], [0.0, 0.0, 24.834]], "symbols": ["B", "N", "B", "N", "B", "N", "Al", "Au", "Al", "Al", "Au", "Al", "Al", "Au", "Al"], "positions_A": [[-3.758, 0.711, 17.944], [-3.759, 2.158, 17.908], [-1.264, 0.717, 17.944], [-1.26, 2.158, 17.953], [-2.506, 2.883, 17.944], [-2.51, 4.323, 17.989], [-0.002, -0.002, 14.77], [-2.501, -0.002, 14.198], [-1.252, 2.163, 13.492], [-2.499, 0.0, 11.612], [-1.25, 2.165, 10.858], [0.0, 0.0, 10.089], [-1.25, 2.165, 8.219], [0.0, 0.0, 7.511], [-2.499, 0.0, 6.91]]}}, {"contact_thickness": "12 planes", "contact_strains": [0.0211, 0.0211], "area_A2": 16.23, "weight": 0.5, "values": {"electron_barrier_eV": 2.513, "hole_barrier_eV": 3.108, "work_function_of_slab_underside_eV": 4.477, "vacuum_level_change_on_adding_sheet_eV": -0.894, "rigid_work_of_separation_J_per_m2": 0.333, "spacing_between_outer_planes_A": 3.202}, "largest_force_eV_per_A": 0.007, "structure_from_learned_potential": {"cell_A": [[0.0, 4.329, 0.0], [-3.749, -2.165, 0.0], [0.0, 0.0, 28.261]], "symbols": ["B", "N", "B", "N", "B", "N", "Al", "Au", "Al", "Al", "Au", "Al", "Al", "Au", "Al", "Al", "Au", "Al"], "positions_A": [[-5.021, 2.876, 21.182], [-5.014, 4.317, 21.204], [-2.508, 2.878, 21.183], [-2.514, 4.316, 21.261], [-3.763, 5.03, 21.182], [-3.764, 6.481, 21.06], [-0.009, -0.011, 18.369], [-2.508, -0.014, 17.849], [-1.259, 2.154, 17.014], [-2.499, 0.0, 15.209], [-1.25, 2.165, 14.429], [0.0, 0.0, 13.579], [-1.25, 2.165, 11.826], [0.0, 0.0, 10.986], [-2.499, 0.0, 10.167], [0.0, 0.0, 8.396], [-2.499, 0.0, 7.542], [-1.25, 2.165, 7.0]]}, "structure_after_dft": {"cell_A": [[0.0, 4.329, 0.0], [-3.749, -2.165, 0.0], [0.0, 0.0, 28.261]], "symbols": ["B", "N", "B", "N", "B", "N", "Al", "Au", "Al", "Al", "Au", "Al", "Al", "Au", "Al", "Al", "Au", "Al"], "positions_A": [[-5.015, 2.878, 21.418], [-5.011, 4.319, 21.426], [-2.508, 2.879, 21.418], [-2.511, 4.319, 21.46], [-3.76, 5.036, 21.418], [-3.761, 6.484, 21.385], [-0.003, -0.003, 18.218], [-2.502, -0.003, 17.652], [-1.252, 2.162, 16.92], [-2.499, 0.0, 15.042], [-1.25, 2.165, 14.28], [0.0, 0.0, 13.506], [-1.25, 2.165, 11.668], [0.0, 0.0, 10.896], [-2.499, 0.0, 10.113], [0.0, 0.0, 8.252], [-2.499, 0.0, 7.515], [-1.25, 2.165, 6.919]]}}], "notes_on_the_results": {"notes": ["in the first cell, a second start, pressed to 2.2 Å from the contact, found no lower minimum close to it", "in the second cell, a second start, pressed to 2.2 Å from the contact, found no lower minimum close to it"]}, "run_times": ["starting structure from the learned potential PET-MAD, 2 runs (15 to 18 atoms): 20 to 28 s each on 16 vCPUs (AMD EPYC, Intel Xeon).", "r²SCAN+rVV10 relaxation in our DFT code, 4 runs (15 to 18 atoms): 62 to 140 s each on 16 vCPUs (AMD EPYC, Intel Xeon).", "r²SCAN+rVV10 single point in our DFT code, 2 runs (15 to 18 atoms): 22 to 24 s each on 16 vCPUs (AMD EPYC).", "r²SCAN+rVV10 single points on the whole and its two parts in our DFT code, 2 runs (15 to 18 atoms): 27 to 29 s each on 16 vCPUs (AMD EPYC)."]}